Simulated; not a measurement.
{"formula": "CuNiSnS4", "space_group": "Imma", "property": "electric field gradients and quadrupole couplings", "method": {"name": "r²SCAN", "program": "our DFT code", "known_error": "In our tests on 74 crystals, none a known magnet or with a U, 83 quadrupole couplings lay typically 10% from the measured ones, but small ones can be far off, and in four salts with nearly degenerate d orbitals Fe's Mössbauer splittings were mostly 1.6 to 3 times too large."}, "notes": ["The gradients are for atoms at rest. Vzz is the tensor's principal value of largest size. A coupling is the size of eQVzz/h, for the isotope's tabulated quadrupole moment Q (Stone, IAEA, INDC(NDS)-0833, 2021). A site's number counts its element's sites in the structure's order.", "Spin–orbit coupling is left out, which can move the gradients at and beside Sn. In our tests it moved some heavy elements' by next to nothing, and Bi's in Bi₂Se₃ by over half.", "The gradient at Ni is less sure than the known error says. In our repeats of gradients over 0.3 × 10²¹ V/m² that passed our other checks, our DFT code's and VASP's sizes differed by over a quarter at 17 of 48 sites of Ni and 12 of 44 of Ir, against 4% of all others.", "The gradients are those of the magnetic state, whose order, uneven filling of the orbitals or slight distortion can give a site a gradient or an asymmetry that the structure's symmetry forbids. Where it makes a site's atoms differ, the largest is given. An NQR line leaves out the hyperfine field of that order, which would split it.", "The remaining notes are on the crystal's structure and ground state.", "Without a U, r²SCAN can turn an insulating sulfide or selenide with moments into a metal, as r²SCAN did GaV₄S₈ in our tests, though most such metals had no gap in HSE06 either.", "r²SCAN can give a metal moments that are too large, or that the real one lacks, and can choose the wrong order."], "caution": "Some of these results are doubtful; see the notes after them.", "structure": {"cell": {"a": 7.091, "b": 7.237, "c": 9.963}, "sites": [["Cu", "4e", 0, 0.25, 0.6343], ["Ni", "4c", 0.25, 0.25, 0.25], ["Sn", "4a", 0, 0, 0], ["S", "8h", 0, 0.024, 0.2521], ["S", "8i", 0.2474, 0.25, 0.4852]], "relaxed_in": "r²SCAN", "starting_structure": "a calculated one from the Alexandria database"}, "values": {"sites": {"Cu": {"Vzz_1e21_V_per_m2": 2.15, "asymmetry": 0.49, "Vzz_axis": "along a", "isotope": "63Cu", "quadrupole_coupling_size_MHz": 11.4, "highest_NQR_line_MHz": 5.93}, "Ni": {"Vzz_1e21_V_per_m2": -0.42, "asymmetry": 0.58, "isotope": "61Ni", "quadrupole_coupling_size_MHz": 1.65, "highest_NQR_line_MHz": 0.872}, "Sn": {"Vzz_1e21_V_per_m2": -4.79, "asymmetry": 0.05}, "S1": {"Vzz_1e21_V_per_m2": 1.65, "asymmetry": 0.56, "isotope": "33S", "quadrupole_coupling_size_MHz": 2.76, "highest_NQR_line_MHz": 1.45}, "S2": {"Vzz_1e21_V_per_m2": 1.51, "asymmetry": 0.41, "isotope": "33S", "quadrupole_coupling_size_MHz": 2.53, "highest_NQR_line_MHz": 1.3}}}, "ground_state": {"method": "r²SCAN", "program": "our DFT code", "energy_above_hull_meV_per_atom": 26, "magnetic_order": "ferromagnetic"}, "notes_on_the_results": {"notes": ["By Löwdin's projections, Cu's d orbitals hold 9.69 electrons, and dxy + dx²−y² − (dxz + dyz)/2 − dz² is +0.01, with z along the axis of Vzz. These counts move charge from anions to cations, so they compare only between sites with like neighbours, and to about 0.03 electron. A positive imbalance makes Vzz more positive, but uneven p orbitals, which aren't counted, often outweigh it.", "At Ni, Sn, S1 and S2, a coarser mesh of k-points may change the gradient by up to a quarter, or by 0.04 × 10²¹ V/m² where it is small."]}, "run_times": {"this_property": ["Our DFT code, r²SCAN single point with electric field gradients, 2 runs (14 atoms, spin-polarised): 41 s (7×7×7 k-mesh) and 72 s (9×9×9 k-mesh) on 16 vCPUs (AMD EPYC).", "Our DFT code, r²SCAN single point (14 atoms, 384 k-points, spin-polarised): 55 s on 16 vCPUs (AMD EPYC).", "Together these used 45 vCPU-minutes."]}}